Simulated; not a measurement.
{"formula": "Pd2Br5Cl", "space_group": "Amm2", "property": "magnetic ground state among collinear orders", "method": {"name": "r²SCAN+rVV10", "program": "dft", "known_error": "On oxides and halides that come out as metals without a U in our tests, it told rightly whether a magnet has a net moment or is an antiferromagnet in 25 of 44, and gave moments to 32 of 38 that have no magnetic order. Its competing phases and elements may have used any of our builds. Put on one zero, their energies agreed within 0.13 meV per atom in nine of ten, but about one magnetic run in fifty ended in another state."}, "notes": ["The moments are spins alone, and a site's is that within a sphere whose radius is about 0.4 of its atom's shortest bond.", "A label such as Br1 counts that element's sites, in the structure's order.", "The polarisation is averaged over about 0.1 eV.", "Without a U, r²SCAN+rVV10 can turn an insulating oxide or halide with moments into a metal.", "r²SCAN+rVV10 can give a metal moments that are too large, or that the real one lacks, and can choose the wrong order."], "caution": "Some of these results are doubtful; see the notes after them.", "structure": {"cell": {"a": 6.157, "b": 10.964, "c": 6.267}, "sites": [["Pd", "4c", 0.2507, 0, 0], ["Br", "2a", 0, 0, 0.3193], ["Br", "4d", 0, 0.1595, 0.8347], ["Br", "4e", 0.5, 0.16, 0.1659], ["Cl", "2b", 0.5, 0, 0.6989]], "relaxed_in": "r²SCAN+rVV10", "starting_structure": "a calculated one from the Open Quantum Materials Database"}, "values": {"magnetic_order": "ferromagnetic", "kind_of_order_is_decided_in_this_method": false, "net_moment_μB_per_formula_unit": 2.0, "magnetisation_T": 0.11, "site_moments_μB": {"Pd": 0.5, "Br1": 0.12, "Br2": 0.11, "Br3": 0.13, "Cl": 0.12}, "spin_polarisation_at_fermi_level_percent": 99, "whole_band_gap_of_the_insulating_spin_eV": 1.05, "list_of_orders": [{"order": "parallel spins", "energy_meV_per_magnetic_atom": 0}, {"order": "spins opposed in none of the Pd–Pd pairs at 3.07 Å, none at 3.09 Å, all at 6.27 Å and half at 6.31 Å", "energy_meV_per_magnetic_atom": 1.9}, {"order": "spins opposed in none of the Pd–Pd pairs at 3.07 Å, none at 3.09 Å, none at 6.27 Å and all at 6.31 Å", "energy_meV_per_magnetic_atom": 1.9}, {"order": "spins opposed in all of the Pd–Pd pairs at 3.07 Å, none at 3.09 Å, none at 6.27 Å and none at 6.31 Å", "energy_meV_per_magnetic_atom": 27}]}, "ground_state": {"method": "r²SCAN+rVV10", "program": "dft", "energy_above_hull_meV_per_atom": 65}, "notes_on_the_results": {"notes": ["By their coarse meshes of k-points, the list's energies can be several meV off.", "The magnetic order is undecided, since the lowest states are too close to rank with confidence. One of them has opposed spins and no net moment, and the values are for another.", "This is the lowest state found from 18 collinear starts. The list's distances and energies, per Pd, are from rougher runs with fewer k-points, on the structure relaxed from parallel spins. With the two compared states relaxed and with the full k-points, the best other state lies 0.9 meV per Pd higher. The list leaves out further states, from +29 up.", "It is a half-metal, with its gap in the minority spin."]}}